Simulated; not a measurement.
{"formula": "Y2Pd3AgSi4", "space_group": "P-4m2", "property": "optical response and colour of a metal", "method": {"name": "r²SCAN", "program": "dft", "known_error": "In our tests on 21 metals, its reflectance near 633 nm missed the measured one by 4 percentage points in the median, but by 19 to 28 in copper, TiN and AuAl₂, and in an earlier test by 38 in VN."}, "notes": ["The spectrum is that of independent particles, without local fields or spin–orbit coupling. The free electrons' damping isn't calculated, but taken as 0.1 eV. The transitions between bands are smeared by 0.1 eV, and their lifetimes, which would smooth peaks and dips, are left out.", "A reflectance is a flat surface's at normal incidence, and the colour is that of its mirror reflection in daylight. They and ε are means over polarisations. The film is free-standing and has that mean ε, and the sunlight is AM1.5G. The sphere is far smaller than the wavelength, and a value for a range is a mean over photon energy.", "The lowest plasmon is taken as the first energy at which ε₁ rises through zero with an ε₂ under 2, or under 5 if that zero is sharp. The strongest peak of energy loss can lie far higher. Over 8 eV ε₁ often grazes zero, so the plasmon can be many eV wide, and another zero could have counted. Its energy hasn't been tested against measurement."], "structure": {"cell": {"a": 4.157, "c": 10.073}, "sites": [["Y", "2g", 0, 0.5, 0.2542], ["Pd", "1a", 0, 0, 0], ["Pd", "2g", 0, 0.5, 0.6215], ["Ag", "1b", 0.5, 0.5, 0], ["Si", "1c", 0.5, 0.5, 0.5], ["Si", "1d", 0, 0, 0.5], ["Si", "2g", 0, 0.5, 0.8583]], "relaxed_in": "r²SCAN", "starting_structure": "a guess, made by putting other elements into a known structure and scaling its cell"}, "values": {"unscreened_plasma_energy_of_free_electrons_eV": 5.26, "least_unscreened_plasma_energy_over_polarisations_eV": 4.28, "polarisation_of_plasmon_and_onset": "across c", "lowest_plasmon_eV": 16.43, "interband_onset_eV": null, "reflectance_percent": {"450 nm": 42, "550 nm": 50, "633 nm": 50, "650 nm": 50}, "permittivity_at_633_nm": {"ε1": -1.3, "ε2": 13}, "interband_ε2": {"0.5 eV": 31, "0.75 eV": 30, "1 eV": 24, "1.25 eV": 24, "1.5 eV": 16, "2 eV": 13, "3 eV": 10, "5 eV": 7.3}, "plasmonic_quality_−ε1/ε2_at_633_nm": 0.09, "colour_CIELAB": {"L*": 75, "a*": 1, "b*": 8, "C*": 8}, "sunlight_absorbed_by_an_opaque_piece_percent": 42, "daylight_through_a_10_nm_film_percent": 34, "width_of_hyperbolic_range_eV": 0.0, "absorption_of_a_small_sphere_in_water_um2_per_um3": {"400 to 700 nm": 21, "700 to 1350 nm": 7.3}, "mean_interband_ε2_from_800_to_2500_nm": 25}, "ground_state": {"method": "r²SCAN", "program": "dft", "energy_above_hull_meV_per_atom": 66, "magnetic_order": "none"}, "notes_on_the_results": {"notes": ["The free electrons' plasma energy is 5.26 eV (5.7 across c and 4.3 along c). The plasmon is given for light polarised across c, where the crystal conducts best. That polarisation's ε₁ first rises through zero at 1.81 eV, but with an ε₂ of 12 that is too damped to count as a plasmon. The lowest zero that is sharp, or has little loss, is the plasmon at 16.43 eV.", "For light polarised across c, the ε₂ of the transitions between bands is already over 1 at 0.3 eV, the lowest energy that is looked at, so no onset is given. A clear window, in which it stays under 1 just above the plasmon, is looked for only where the plasmon lies under 5 eV.", "At 633 nm, by axis, ε is 1.9 + 14i across c and −7.6 + 12i along c. Depending on the polarisation, it reflects 45% across c and 61% along c, a contrast of 16 points.", "The absorption of a small sphere of it in water has no strong, clear peak between 0.5 and 5 eV, but rises to 61 μm² per μm³ by 5 eV. The sphere's plasmon needs ε₁ near −3.5 and a small ε₂.", "From 5.16 eV to 6.81 eV, ε₁ is negative for one polarisation and positive for another, and that is the widest of several such stretches. But to count as hyperbolic it has to be larger in size than ε₂ in both, and no such range is 0.05 eV wide. Within that stretch it comes nearest at 5.73 eV, where ε is 0.78 + 5.9i across c and −0.79 + 5.9i along c."]}, "run_times": {"this_property": ["r²SCAN single point with independent-particle optics (10 atoms, 384 k-points, 192-point k-mesh for the optics, 135 bands, k·p interpolation between the k-points): 80 s on 4 vCPUs (AMD EPYC)."]}}